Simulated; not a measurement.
{"formula": "ZnP2", "space_group": "P2_1/c", "property": "point defect", "of": {"defect": "O on P's site", "site": ["P", "4e", 0.0766, 0.744, 0.8948]}, "method": {"name": "r²SCAN supercell at one k-point, searched from several starting structures in PBEsol, corrected for its size, and set against HSE06's band edges, with the energies of the states that are stable or nearly so from a larger supercell of 96 atoms", "program": "VASP 6.6.1, with our DFT code for the band edges and the permittivity, and pydefect 0.10.1 for the correction", "known_error": "Twenty donors' levels were 0.15 eV from measured ones on average, but the seven deeper than 0.1 eV were 0.4 off and the worst 1.4; formation energies were 0.5 eV off for Schottky and Frenkel pairs, nearly all in halides, and a like calculation of neutral oxygen vacancies was 0.8 eV off; those tests had no larger supercell."}, "notes": ["O₂ is taken as no richer than at 1000 K and 1 bar, and all else is at 0 K."], "caution": "Some of these results are doubtful; see the notes after them.", "structure": {"cell": {"a": 8.811, "b": 7.264, "c": 7.533, "beta": 102.34}, "sites": [["Zn", "4e", 0.082, 0.2471, 0.3945], ["Zn", "4e", 0.3923, 0.5962, 0.2243], ["P", "4e", 0.0766, 0.744, 0.8948], ["P", "4e", 0.2351, 0.5191, 0.44], ["P", "4e", 0.242, 0.5157, 0.9282], ["P", "4e", 0.3756, 0.573, 0.7165]], "relaxed_in": "r²SCAN", "starting_structure": "a calculated one from the Materials Project"}, "values": {"host_band_gap_eV": 1.45, "stable_charges": [1, 0, -1], "transition_levels": [{"charges": "+1/0", "above_valence_band_eV": 0.28, "below_conduction_band_eV": 1.17}, {"charges": "0/-1", "above_valence_band_eV": 1.0, "below_conduction_band_eV": 0.45}], "formation_energy_with_fermi_level_at_valence_band_top_eV": {"+1": 1.85, "0": 2.13, "-1": 3.13}, "formation_energy_with_fermi_level_in_mid_gap_eV": 2.13, "growth_for_these_energies": {"favours_the_defect": "most", "chemical_potentials_from_elements_at_0_K_eV": {"O": -3.29, "P": -0.4}, "in_equilibrium_with": ["solid Zn₃P₂ from the Materials Project", "solid Zn₃(PO₄)₂ from the Materials Project"]}, "unpaired_electrons": {"+1": 0, "0": 1, "-1": 0}, "capture_of_a_carrier": {"charge_before": -1, "captures": "hole", "zero_phonon_line_eV": 1.0, "relaxation_energy_eV": 0.33, "mean_phonon_energy_meV": 23, "huang_rhys_factor": 14.6, "classical_barrier_to_nonradiative_capture_eV": 0.33, "emission_peak_if_radiative_eV": 0.67, "emission_width_at_300_K_eV": 0.32}}, "ground_state": {"method": "r²SCAN", "program": "our DFT code", "energy_above_hull_meV_per_atom": 0, "magnetic_order": "none"}, "notes_on_the_results": {"notes": ["Charges from +1 to −1 were calculated, in a supercell of 48 atoms whose images lie 10.3 Å apart. There, at one mean-value k-point, away from Γ, VASP relaxed 40 defect structures with PBEsol, and then, with r²SCAN, the best at each charge that the defect held. A relaxation stops, often at its first step in the second functional, once it is predicted to gain under 4 meV more in the first or 8 meV in the second, and that gain is counted. One that runs out of steps may have up to 50 meV left. The size correction (after Kumagai and Oba) uses a static permittivity of 9.7 to 10.9 by axis. Each of three sites of P had its own search through the charges. The numbers here are for the site P1, on which the defect costs least in r²SCAN, to within 0.05 eV, at a charge of 0. Of the four sites that P has, only three were calculated.", "Aligned by the mean electrostatic potential, HSE06's valence-band top lies 0.29 eV below r²SCAN's, and its conduction-band bottom 0.17 eV above r²SCAN's, whose gap is 0.98 eV with the supercell's settings. Unless it is said below, a deep level stays put while those edges move, so its depth changes by that edge's shift.", "With r²SCAN, VASP also relaxed the states that are stable or nearly so in a larger supercell, of 96 atoms whose images lie 12.6 Å apart, and corrected them likewise. That changed their energies by +0.05 eV at +1, +0.03 eV at 0 and +0.11 eV at −1. The results include those changes, while the structures, the relaxation that follows a capture and any other state's energy are the first cell's. Counting from the valence-band top, the first cell alone gave (+1/0) at 0.29 eV; (0/−1) at 0.93 eV.", "At a charge of +1, it has 2 P at 1.74 Å, where P had 2 P at 2.19 Å and 2 Zn at 2.33 Å, and lies 0.4 Å off the site. At a charge of 0, with one unpaired electron and 61% of the atoms' spin on one P, it has 1 P at 1.66 Å and 2 Zn at 2.07 to 2.10 Å, where P had 2 P at 2.19 Å and 2 Zn at 2.33 Å, and lies 0.5 Å off the site. At a charge of −1, it has 1 P at 1.66 Å and 2 Zn at 2.05 to 2.08 Å, where P had 2 P at 2.19 Å and 2 Zn at 2.33 Å, and lies 0.5 Å off the site, and one P atom has moved 1.0 Å away from the defect's site.", "At a charge of −1 the defect can capture a hole from the valence-band top, which frees 1.00 eV. The atoms then move, by 3.4 amu^½ Å in mass-weighted distance, and give 0.33 eV to phonons, so the emission peaks at 0.67 eV. Of that relaxation, 0.02 eV is the correction for the cell's size, mostly for the ions' polarisation beyond it. The motion and its forces are only those within the cell. By the forces that set off that motion, the phonons' mean energy is 23 meV, and so the Huang–Rhys factor is 15. That makes the band 0.21 eV wide at half its height in the cold, and 0.32 eV at 300 K. The two states' parabolas cross 0.33 eV up, which is the classical barrier to capture without light. Any error in HSE06's gap passes into these energies. Stiff modes rule the phonons' mean energy, so the Huang–Rhys factor is a lower bound. In our tests in GaN, this method's emission peaks were 0.15 to 0.9 eV too low.", "The levels on the other sites are only for information, and are from r²SCAN's energies in the first supercell, counted from HSE06's valence-band top. On P3 it costs 0.20 eV more in mid-gap, and has (+1/−1) at 0.40 eV. On P4 it costs 0.25 eV more in mid-gap, and has (0/−1) at 0.42 eV.", "The level (+1/0) lies inside r²SCAN's own valence band, and would leave the gap if it moved with that edge to HSE06's. Only the nearest neighbours are listed, so longer bonds may be left out. An element's sites are numbered in the order in which the structure lists them.", "Another form of this crystal is 1 meV per atom lower, so this one may be unstable to a distortion that this supercell can't hold.", "The remaining notes are on the crystal's structure and ground state.", "At its size, the gap in r²SCAN is typically 20 to 40% too narrow, by our tests, and can be under half the real one."]}, "run_times": {"this_property": ["Our DFT code, r²SCAN single point (24 atoms, 24 k-points): 12 s on 4 vCPUs (AMD EPYC).", "Our DFT code, HSE06 single point with band energies (24 atoms, 36 k-points, bands at 2 k-points): 2.0 min on 32 vCPUs (AMD EPYC).", "Our DFT code, r²SCAN single point with band energies (24 atoms, 40 k-points, bands at 4 k-points): 10 s on 16 vCPUs (AMD EPYC).", "Our DFT code, r²SCAN DFPT Γ-point phonons, permittivity and Born charges with their ground state (24 atoms, 54 k-points, 250-point k-mesh for the density and further k-points of its own for the field's response): 8.6 min on 16 vCPUs (AMD EPYC).", "pydefect, finite-size charge corrections, 39 runs: 2 to 4 s each on 4 vCPUs (AMD EPYC), summing to 94 s.", "Its runs, timed or not, include those on the perfect crystal, and any on an element, but not those behind its hull of competing phases."]}}